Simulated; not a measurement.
{"formula": "TiMnIr6", "space_group": "P4/mmm", "property": "electric field gradients and quadrupole couplings", "method": {"name": "r²SCAN", "program": "dft", "known_error": "These runs use the DFT code's usual PAW data, as the ground state did."}, "notes": ["The gradients are for atoms at rest. Vzz is the tensor's principal value of largest size. A coupling is the size of eQVzz/h, for the isotope's tabulated quadrupole moment Q (Stone, IAEA, INDC(NDS)-0833, 2021). A site's number counts its element's sites in the structure's order.", "Spin–orbit coupling is left out, which can move the gradients at and beside Ir. In our tests it moved some heavy elements' by next to nothing, and Bi's in Bi₂Se₃ by over half.", "The gradients are those of the magnetic state, whose order, uneven filling of the orbitals or slight distortion can give a site a gradient or an asymmetry that the structure's symmetry forbids. Where it makes a site's atoms differ, the largest is given. An NQR line leaves out the hyperfine field of that order, which would split it.", "The remaining notes are on the crystal's structure and ground state.", "r²SCAN can give a metal moments that are too large, or that the real one lacks, and can choose the wrong order."], "caution": "Some of these results are doubtful; see the notes after them.", "values": {"sites": {"Ti": {"Vzz_1e21_V_per_m2": -0.41, "asymmetry": 0.0, "isotope": "49Ti", "quadrupole_coupling_size_MHz": 2.42, "highest_NQR_line_MHz": 0.518}, "Mn": {"Vzz_1e21_V_per_m2": 0.39, "asymmetry": 0.0, "isotope": "55Mn", "quadrupole_coupling_size_MHz": 3.08, "highest_NQR_line_MHz": 0.923}, "Ir1": {"Vzz_1e21_V_per_m2": 6.07, "asymmetry": 0.38, "Vzz_axis": "at right angles to c (towards a neighbouring Ti)", "isotope": "191Ir", "quadrupole_coupling_size_MHz": 120, "highest_NQR_line_MHz": 61.3}, "Ir2": {"Vzz_1e21_V_per_m2": -3.98, "asymmetry": 0.28, "Vzz_axis": "at right angles to c", "isotope": "191Ir", "quadrupole_coupling_size_MHz": 78.5, "highest_NQR_line_MHz": 39.7}}}, "structure": {"cell": {"a": 5.43, "c": 3.832}, "sites": [["Ti", "1a", 0, 0, 0], ["Mn", "1c", 0.5, 0.5, 0], ["Ir", "2f", 0, 0.5, 0], ["Ir", "4k", 0.2526, 0.2526, 0.5]], "relaxed_in": "r²SCAN", "starting_structure": "a calculated one from the Alexandria database"}, "ground_state": {"method": "r²SCAN", "program": "dft", "energy_above_hull_meV_per_atom": 20, "magnetic_order": "antiferromagnetic"}, "notes_on_the_results": {"notes": ["By Löwdin's projections in the DFT code, Ir1's d orbitals hold 7.93 electrons, and dxy + dx²−y² − (dxz + dyz)/2 − dz² is −0.06, with z along the axis of Vzz; Ir2's d orbitals hold 7.94 electrons, and dxy + dx²−y² − (dxz + dyz)/2 − dz² is +0.10, with z along the axis of Vzz. These counts move charge from anions to cations, so they compare only between sites with like neighbours, and to about 0.03 electron. A positive imbalance makes Vzz more positive, but uneven p orbitals, which aren't counted, often outweigh it.", "The gradient at Ir1 and Ir2 is less sure than the known error says.", "At Ti and Mn, a coarser mesh of k-points may change the gradient by up to a quarter, or by 0.04 × 10²¹ V/m² where it is small."]}, "run_times": {"this_property": ["r²SCAN single point with electric field gradients (16 atoms, 792 k-points, spin-polarised): 96 s on 16 vCPUs (Intel Xeon).", "r²SCAN single point with electric field gradients on a coarser k-mesh as a check (16 atoms, 400 k-points, spin-polarised): 2.8 min on 4 vCPUs (Intel Xeon).", "r²SCAN single point (16 atoms, 400 k-points, spin-polarised): 33 s on 16 vCPUs (AMD EPYC).", "Together these used 45 vCPU-minutes."]}}